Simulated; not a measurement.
{"formula": "Ag2CdSnS4", "space_group": "I-42m", "property": "point defect", "of": {"defect": "interstitial H"}, "method": {"name": "HSE06 supercell at one k-point, with the atoms held where r²SCAN+rVV10 left them after a search in PBEsol, and corrected for its size", "program": "VASP 6.6.1, with our DFT code for the band gap and the permittivities, and pydefect 0.10.1 for the correction", "known_error": "This sort of defect wasn't checked systematically, but donors' levels deeper than 0.1 eV were 0.3 eV from measured ones on average, and anion vacancies' 0.5 eV."}, "notes": ["Charges from +1 to −1 were calculated, in a supercell of 48 atoms whose images lie 10.8 Å apart. There, at one mean-value k-point, away from Γ, VASP relaxed eleven defect structures with PBEsol, and then, with r²SCAN+rVV10, the best at each charge that the defect held. A relaxation stops, often at its first step in the second functional, once it is predicted to gain under 4 meV more in the first or 8 meV in the second, and that gain is counted. One that runs out of steps may have up to 50 meV left. The size correction (after Kumagai and Oba) uses a static permittivity of 9.0 to 10.2 by axis.", "Only its likeliest places were calculated, so a lower one may have been missed. Only the nearest neighbours are listed, so longer bonds may be left out.", "The remaining notes are on the crystal's structure and ground state.", "r²SCAN+rVV10 puts Cu's and Ag's filled d levels too high, so such a compound's gap is typically 0.6 to 1.1 eV too narrow, and can close."], "caution": "Some of these results are doubtful; see the notes after them.", "values": {"host_band_gap_eV": 1.31, "stable_charges": [1, -1], "further_charges_may_be_stable": true, "transition_levels": [{"charges": "+1/-1", "above_valence_band_eV": 1.27, "below_conduction_band_eV": 0.04}]}, "structure": {"cell": {"a": 5.705, "c": 11.887}, "sites": [["Ag", "4d", 0, 0.5, 0.25], ["Cd", "2a", 0, 0, 0], ["Sn", "2b", 0, 0, 0.5], ["S", "8i", 0.24, 0.24, 0.3784]], "relaxed_in": "r²SCAN+rVV10", "starting_structure": "a calculated one from the Alexandria database"}, "ground_state": {"method": "r²SCAN+rVV10", "program": "our DFT code", "energy_above_hull_meV_per_atom": 13, "magnetic_order": "none"}, "notes_on_the_results": {"notes": ["VASP then ran HSE06 on two of the defect's structures and on the perfect cell, with the atoms held. Those are the states that were stable in r²SCAN or might become so, and the hybrid hasn't tested any other charge. The valence-band top is the perfect cell's highest level, moved by r²SCAN's step from its k-point to the true top, and the gap of 1.3 eV is HSE06's by our DFT code. These values leave out spin–orbit coupling, which narrows the ground state's gap by 0.03 eV.", "As the Fermi level rises through the gap, the defect's charge goes from +1 to −1. (+1/−1) lies 1.27 eV above the valence-band top and 0.04 eV below the conduction-band bottom. It takes more than one electron at once, but there the charge 0 lies 0.02 eV higher by a hydrogen-like estimate, so near that a negative U isn't shown.", "Counting from the valence-band top, the study from r²SCAN+rVV10's energies, in the same gap, has (+1/−1) at 1.17 eV.", "At a charge of +1, it has 1 S at 1.37 Å, and one Ag atom has moved 0.8 Å away from it. At a charge of −1, it has 1 S at 1.37 Å, and one S atom has moved 1.1 Å towards it.", "The level (+1/−1) lies so near the conduction-band bottom that the charge −1 may not be stable.", "The remaining notes are on the crystal's structure and ground state.", "Another structure of this formula, one from OQMD in space group Pc, lies 7 meV per atom below the crystal."]}, "run_times": {"this_property": ["Our DFT code, r²SCAN single point, 2 runs (8 atoms): 8 s (75 k-points) and 12 s (200 k-points) on 4 vCPUs (AMD EPYC).", "Our DFT code, r²SCAN single point with band energies, 3 runs (8 atoms): from 11 s (5×5×5 k-mesh, bands at 4 k-points) to 25 s (147 k-points, bands at 70 k-points) on 4 vCPUs (AMD EPYC), summing to 48 s.", "Our DFT code, HSE06 single point with band energies (8 atoms, 75 k-points, bands at 1 k-point): 40 s on 16 vCPUs (AMD EPYC).", "Our DFT code, r²SCAN DFPT Γ-point phonons, permittivity and Born charges with their ground state (8 atoms, 200 k-points, 600-point k-mesh for the density and further k-points of its own for the field's response): 59 s on 16 vCPUs (AMD EPYC).", "pydefect, finite-size charge corrections, 16 runs: 2 to 6 s each on 4 vCPUs (AMD EPYC), summing to 54 s.", "Its runs, timed or not, include those on the perfect crystal, and the semilocal search for the defect's structures."]}}